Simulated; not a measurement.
{"step": "CHCHCHC* → C2H2* + CHC*", "face": "RhAl(110)", "about": "Part of a network of reactions for the thermal atomic layer deposition of RhAl on itself. The slab was cut from the crystal at rev-vdW-DF2's lattice (a = 2.990 Å), and is 6.4 Å thick, with its lowest 50% of atoms held and Al and Rh outermost. In rev-vdW-DF2 it had the lowest surface energy of 8 endings of 5 low-index faces that aren't polar, each in its smallest cell, at chemical potentials midway between those of the film's equilibria with its two neighbouring solids. In rev-vdW-DF2's tests of this slab with Cl, CO and an adatom, a finer k-mesh than the energies' moved an energy of adsorption by up to 0.04 eV (2.3%), a wider cell (where the site was the same) by 0.009 eV (0.5%), and more held layers by 0.06 eV (3.7%), where the percentages are of those energies' mean size.", "method": "Plane-wave PAW DFT in our DFT code. rev-vdW-DF2 made the structures and vibrations, from starts that learned potentials proposed, and r²SCAN+rVV10, optB88-vdW and RPBE are single points on those structures. optB88-vdW is close kin to rev-vdW-DF2, so their agreement shows little, and RPBE has no dispersion, so it binds large fragments too weakly. A star marks what is adsorbed. Each fragment is alone in its cell on a clean face, where a film that grows is crowded and rough. Energies are electronic, with no zero-point energy unless they say so. The slab is Al32Rh32, with its lowest 32 atoms held, in a cell of 1.01 nm² by 22.5 Å, with a dipole correction. Its k-mesh is 2×2 shifted for structures and 3×3 for energies, which are extrapolated from a Gaussian smearing of 0.2 eV. Each energy had a search for lower electronic states. rev-vdW-DF2's also tested for a magnet, and the other methods have spin only where it found one. Wavenumbers are with the slab held still, so by the reduced mass the stretch of a bond to one of its atoms is too low, by up to about half where that atom is much the lighter. Reactants and products are each at their lowest found, and apart, from runs that aren't among those timed here. Atoms count as bonded within 1.22 times the sum of their covalent radii plus 0.1 Å, and hollows of different stacking aren't told apart.", "search": "The learned potential PET-MAD began 18 scans and 40 guesses with the bonds half made, and refined the lowest, which it also tried at 24 other places. Another learned potential climbed from 32 copies of the lowest tops. DFT tried 4 of the lowest paths, and a lower one may exist. Moves between sites and conformers are taken to be faster than the step. One calculator jumped between all these structures, which is the likely cause of any warning on its trajectory's energy.", "known_errors": ["Against 15 barriers of small molecules on Ru, Rh, Ir and NiAl, derived from measurements (three are those of functionals that match molecular beams, one of them RPBE), the mean absolute error was 0.41 eV (46% of the mean size) in rev-vdW-DF2, 0.50 (55%) in r²SCAN+rVV10, 0.35 (39%) in optB88-vdW and 0.16 (18%) in RPBE. On average rev-vdW-DF2 put the 7 from the gas 0.56 eV (77%) too low, the 5 splittings on the surface 0.29 eV (31%) too low and the 3 recombinations 0.28 eV (22%) too high. In rev-vdW-DF2, 29 differences between them of over 0.2 eV (0.87 on average) were 58% off, and 86% had the right sign. So rev-vdW-DF2 missed our pass mark (0.2 eV and 25%, with differences under 50% off and 85% right in sign). RPBE met it. Trends between faces are barely tested. No measured case had a halogen, a precursor or a large ligand, or was on Mo or a silicide.", "A random 162 steps were searched again on PET-MAD alone, about three times as hard and from another seed. In rev-vdW-DF2 its top was over 0.1 eV lower (about 14% of a typical barrier) in 24, and that much higher in 11. Only 10 of the lower ones were converged saddles that lead to the products, and those were at most 0.5 eV lower.", "As a test of the program alone, VASP made r²SCAN+rVV10 single points on the same structures for 1099 steps of smaller fragments without spin. Its barriers differed from our DFT code's by a mean 0.004 eV (0.6% of their mean size), and by at most 0.03."], "outcome": "The top is a saddle that was converged on DFT's forces, with a negative curvature along its mode. DFT relaxations from its two sides gave the structures before and after it. Those could stop at 0.05 eV/Å, so either may be a shelf and no true minimum.", "top_above_the_reactants_eV": {"rev-vdW-DF2": 1.39, "r²SCAN+rVV10": 1.34, "optB88-vdW": 1.43, "RPBE": 1.56, "range": "0.22 eV, 15% of their mean size (0.09 eV without RPBE)"}, "reaction_energy_eV": {"rev-vdW-DF2": -0.07, "r²SCAN+rVV10": -0.28, "optB88-vdW": -0.04, "RPBE": 0.04, "range": "0.32 eV, 298% of their mean size (0.24 eV without RPBE)", "signs": "differ, but only by RPBE's"}, "rates": {"about": "By transition-state theory, at kT/h over the highest in free energy of the top and the two sides, with no tunnelling, diffusion or count of equivalent paths. Where two fragments meet, a constant is per site, and is to be multiplied by both coverages. The adsorbate's atoms vibrate harmonically on a rigid slab, with imaginary modes and those under 50 cm⁻¹ raised to that, which understates the entropy of what is loosely bound.", "°C": [200, 300, 400], "forward": {"rev-vdW-DF2_zero_point_change_to_the_top_eV": -0.11, "rev-vdW-DF2_prefactor_over_the_top_at_300_°C_per_s": "6.0e+12", "log10_rate_constant_per_s": {"rev-vdW-DF2": [-1.0, 1.5, 3.3], "r²SCAN+rVV10": [-0.4, 1.9, 3.6], "optB88-vdW": [-1.5, 1.1, 2.9], "RPBE": [-2.8, 0.0, 2.0], "range": [2.4, 1.9, 1.6], "range_without_RPBE": [1.1, 0.8, 0.7]}}, "backward": {"rev-vdW-DF2_zero_point_change_to_the_top_eV": -0.03, "rev-vdW-DF2_prefactor_over_the_top_at_300_°C_per_s": "6.7e+12", "log10_rate_constant_per_s": {"rev-vdW-DF2": [-2.5, 0.2, 2.1], "r²SCAN+rVV10": [-4.2, -1.2, 0.9], "optB88-vdW": [-2.6, 0.1, 2.0], "RPBE": [-3.1, -0.3, 1.7], "range": [1.7, 1.4, 1.2], "range_without_RPBE": [1.7, 1.4, 1.2]}}}, "in_rev-vdW-DF2": {"apart": {"CHCHCHC*": "C to 1 Al and 2 Rh; C to 1 Al and 1 Rh", "C2H2*": "C to 2 Al and 1 Rh (×2)", "CHC*": "C to 1 Al and 2 Rh (×2)"}, "along_the_path": {"before": {"eV_against_the_top_on_the_structures_mesh": -0.3, "parting_C2–C4_Å": 1.54, "bonded": "C to 1 Al and 2 Rh; C to 1 Rh; C to 2 Al and 1 Rh (×2)"}, "top": {"eV_against_the_top_on_the_structures_mesh": 0.0, "parting_C2–C4_Å": 1.95, "bonded": "C to 1 Al and 2 Rh; C to 1 Rh; C to 2 Al and 1 Rh (×2)"}, "after": {"eV_against_the_top_on_the_structures_mesh": -0.73, "parting_C2–C4_Å": 3.27, "bonded": "C to 1 Al and 2 Rh; C to 1 Rh; C to 2 Al and 1 Rh (×2)"}}, "at_the_top": {"bonds_to_the_slab_Å": {"C1–Al(s)": [1.93], "C1–Rh(s)": [2.16, 2.19], "C2–Rh(s)": [2.26], "C4–Rh(s)": [2.17], "C4–Al(s)": [2.29, 2.41], "C6–Rh(s)": [2.12], "C6–Al(s)": [2.24, 2.24]}, "own_bonds_Å": {"C1–C2": 1.34, "C2–H3": 1.09, "C4–H5": 1.1, "C4–C6": 1.44, "C6–H7": 1.1}, "bader_charge_e": -1.95, "bader_charges_e": {"C1": -0.8, "C2": -0.24, "H3": 0.11, "C4": -0.44, "H5": 0.06, "C6": -0.7, "H7": 0.06}, "work_function_eV": {"clean": 5.05, "with_it": 4.43}, "d_band_centre_of_the_bonded_atoms_when_clean_eV": -1.61, "largest_move_of_a_slab_atom_Å": 0.25, "wavenumbers_cm-1": "464i 192 243 259 300 344 384 408 439 550 703 719 844 930 1055 1101 1176 1442 2986 3003 3076", "structure_Å": "C1 0.00 0.00 1.26; C2 -1.12 0.53 1.78; H3 -1.67 0.42 2.72; C4 -0.94 2.46 1.55; H5 -0.39 2.55 2.49; C6 -2.12 3.27 1.43; H7 -2.53 3.65 2.38; Al(s) 1.27 -0.91 0.12; Rh(s) 0.19 1.69 -0.13; Rh(s) -1.55 -0.63 -0.12; Al(s) -0.63 4.11 -0.01; Al(s) -2.53 1.67 -0.07; Rh(s) -3.28 4.10 -0.14"}}, "run_times": ["a search for a fragment's poses with the learned potential PET-MAD (71 atoms): 320 s on 16 vCPUs (AMD EPYC).", "a search for a step's saddles with the learned potential PET-MAD (71 atoms): 404 s on 16 vCPUs (Intel Xeon).", "rev-vdW-DF2 search for a saddle and its ends in our DFT code, with the learned potential PET-MAD choosing the steps, 2 runs (71 atoms): 204 to 386 s each on 16 vCPUs (AMD EPYC).", "rev-vdW-DF2 relaxation of a slab in our DFT code (64 atoms): 21 s on 16 vCPUs (AMD EPYC).", "rev-vdW-DF2 single point on a slab in our DFT code, with a search for lower electronic states, 3 runs (64 to 71 atoms): 12 to 182 s each on 16 vCPUs (AMD EPYC).", "r²SCAN+rVV10 single point on a slab in our DFT code, with a search for lower electronic states, 2 runs (64 to 71 atoms): 55 to 84 s each on 16 vCPUs (AMD EPYC).", "optB88-vdW single point on a slab in our DFT code, with a search for lower electronic states, 2 runs (64 to 71 atoms): 19 to 43 s each on 16 vCPUs (AMD EPYC, Intel Xeon).", "RPBE single point on a slab in our DFT code, with a search for lower electronic states, 2 runs (64 to 71 atoms): 16 to 33 s each on 16 vCPUs (AMD EPYC).", "searches for saddles and their ends with a learned potential, and not DFT (71 atoms): 12 s on one shared H100.", "rev-vdW-DF2 force constants of an adsorbate by finite differences in our DFT code, 2 runs (71 atoms): 230 to 353 s each on 16 vCPUs (Intel Xeon)."]}